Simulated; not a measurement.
{"formula": "Y2CuAgSn2", "space_group": "Pm", "property": "electric field gradients and quadrupole couplings", "method": {"name": "r²SCAN", "program": "dft", "known_error": "In our tests on 74 crystals, 83 quadrupole couplings of various elements lay typically 10% from the measured ones, and within 25% four times in five, though small ones can be far off."}, "notes": ["The gradients are for atoms at rest. Vzz is the tensor's principal value of largest size. A coupling is the size of eQVzz/h, for the isotope's tabulated quadrupole moment Q (Stone, IAEA, INDC(NDS)-0833, 2021). A site's number counts its element's sites in the structure's order.", "Spin–orbit coupling is left out, which can move the gradients at and beside Sn. In our tests it moved some heavy elements' by next to nothing, and Bi's in Bi₂Se₃ by over half."], "caution": "Some of these results are doubtful; see the notes after them.", "structure": {"cell": {"a": 8.074, "b": 4.649, "c": 15.436, "beta": 99.83}, "sites": [["Y", "1a", 0, 0, 0], ["Y", "1a", 0.2421, 0, 0.7501], ["Y", "1a", 0.4909, 0, 0.5021], ["Y", "1a", 0.7469, 0, 0.2443], ["Y", "1b", 0.0061, 0.5, 0.5041], ["Y", "1b", 0.2465, 0.5, 0.2442], ["Y", "1b", 0.5022, 0.5, 0.0035], ["Y", "1b", 0.7605, 0.5, 0.7559], ["Cu", "1a", 0.1851, 0, 0.5651], ["Cu", "1a", 0.688, 0, 0.0603], ["Cu", "1a", 0.9393, 0, 0.8154], ["Cu", "1b", 0.186, 0.5, 0.0599], ["Ag", "1a", 0.435, 0, 0.3117], ["Ag", "1b", 0.4382, 0.5, 0.8141], ["Ag", "1b", 0.6872, 0.5, 0.5656], ["Ag", "1b", 0.9366, 0.5, 0.3127], ["Sn", "1a", 0.1237, 0, 0.3791], ["Sn", "1a", 0.372, 0, 0.1198], ["Sn", "1a", 0.6326, 0, 0.8785], ["Sn", "1a", 0.8807, 0, 0.63], ["Sn", "1b", 0.1221, 0.5, 0.8784], ["Sn", "1b", 0.368, 0.5, 0.6257], ["Sn", "1b", 0.6241, 0.5, 0.3757], ["Sn", "1b", 0.8742, 0.5, 0.1205]], "relaxed_in": "r²SCAN", "starting_structure": "a calculated one from the Open Quantum Materials Database"}, "values": {"sites": {"Y1": {"Vzz_1e21_V_per_m2": 0.15, "asymmetry": 0.87}, "Y2": {"Vzz_1e21_V_per_m2": 0.22, "asymmetry": 0.37}, "Y3": {"Vzz_1e21_V_per_m2": 0.38, "asymmetry": 0.31}, "Y4": {"Vzz_1e21_V_per_m2": 0.42, "asymmetry": 0.45}, "Y5": {"Vzz_1e21_V_per_m2": 0.13, "asymmetry": 0.83}, "Y6": {"Vzz_1e21_V_per_m2": -0.24, "asymmetry": 0.8}, "Y7": {"Vzz_1e21_V_per_m2": 0.27, "asymmetry": 0.48}, "Y8": {"Vzz_1e21_V_per_m2": 0.52, "asymmetry": 0.27}, "Cu1": {"Vzz_1e21_V_per_m2": -0.26, "asymmetry": 0.76, "Vzz_axis": "at 13° to its shortest bond (to Sn)", "isotope": "63Cu", "quadrupole_coupling_size_MHz": 1.39, "highest_NQR_line_MHz": 0.757}, "Cu2": {"Vzz_1e21_V_per_m2": -0.93, "asymmetry": 0.37, "Vzz_axis": "along its bonds to Sn and Y", "isotope": "63Cu", "quadrupole_coupling_size_MHz": 4.94, "highest_NQR_line_MHz": 2.53}, "Cu3": {"Vzz_1e21_V_per_m2": -0.3, "asymmetry": 0.01, "Vzz_axis": "at 28° to its shortest bond (to Y)", "isotope": "63Cu", "quadrupole_coupling_size_MHz": 1.58, "highest_NQR_line_MHz": 0.789}, "Cu4": {"Vzz_1e21_V_per_m2": -0.82, "asymmetry": 0.25, "Vzz_axis": "along its bonds to Sn and Y", "isotope": "63Cu", "quadrupole_coupling_size_MHz": 4.35, "highest_NQR_line_MHz": 2.2}, "Ag1": {"Vzz_1e21_V_per_m2": 1.51, "asymmetry": 0.43}, "Ag2": {"Vzz_1e21_V_per_m2": -0.69, "asymmetry": 0.39}, "Ag3": {"Vzz_1e21_V_per_m2": -0.53, "asymmetry": 0.03}, "Ag4": {"Vzz_1e21_V_per_m2": 1.44, "asymmetry": 0.44}, "Sn1": {"Vzz_1e21_V_per_m2": 1.76, "asymmetry": 0.07}, "Sn2": {"Vzz_1e21_V_per_m2": 0.92, "asymmetry": 0.07}, "Sn3": {"Vzz_1e21_V_per_m2": 1.41, "asymmetry": 0.44}, "Sn4": {"Vzz_1e21_V_per_m2": 1.52, "asymmetry": 0.85}, "Sn5": {"Vzz_1e21_V_per_m2": 1.93, "asymmetry": 0.8}, "Sn6": {"Vzz_1e21_V_per_m2": -2.48, "asymmetry": 0.02}, "Sn7": {"Vzz_1e21_V_per_m2": 1.09, "asymmetry": 0.32}, "Sn8": {"Vzz_1e21_V_per_m2": -0.57, "asymmetry": 0.26}}}, "ground_state": {"method": "r²SCAN", "program": "dft", "energy_above_hull_meV_per_atom": 32, "magnetic_order": "none"}, "notes_on_the_results": {"notes": ["By Löwdin's projections, Cu2's d orbitals hold 9.70 electrons, and dxy + dx²−y² − (dxz + dyz)/2 − dz² is 0.00, with z along the axis of Vzz; Cu3's d orbitals hold 9.70 electrons, and dxy + dx²−y² − (dxz + dyz)/2 − dz² is 0.00, with z along the axis of Vzz; Cu4's d orbitals hold 9.70 electrons, and dxy + dx²−y² − (dxz + dyz)/2 − dz² is 0.00, with z along the axis of Vzz. These counts move charge from anions to cations, so they compare only between sites with like neighbours, and to about 0.03 electron. A positive imbalance makes Vzz more positive, but uneven p orbitals, which aren't counted, often outweigh it.", "At Y1, Y2, Y3, Y4, Y5, Y6, Y7, Y8, Ag1, Ag2, Ag3, Ag4, Sn1, Sn2, Sn3, Sn4, Sn5, Sn6, Sn7 and Sn8, a coarser mesh of k-points may change the gradient by up to a quarter, or by 0.04 × 10²¹ V/m² where it is small.", "Where the asymmetry is near 1, Vzz's sign and axis say little."]}, "run_times": {"this_property": ["r²SCAN single point with electric field gradients, 2 runs (24 atoms): 37 s (162 k-points) and 68 s (336 k-points) on 16 vCPUs (AMD EPYC).", "r²SCAN single point (24 atoms, 162 k-points): 3.0 min on 16 vCPUs (Intel Xeon).", "Together these used 75 vCPU-minutes."]}}